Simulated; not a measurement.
{"formula": "RbTi2SbO6", "space_group": "C2/c", "property": "relaxed structure and formation energy", "method": {"name": "r²SCAN", "program": "dft", "known_error": "On oxides and halides in our tests, it missed measured formation enthalpies by 0.07 eV per atom and volumes by 1% on average. Its competing phases and elements may have used any of our builds. Put on one zero, their energies agreed within 0.13 meV per atom in nine of ten, but about one magnetic run in fifty ended in another state."}, "notes": ["A learned potential took the relaxation's first steps, and DFT finished it. No distortion of lower symmetry was looked for, except any that an order of spins or orbitals brings, so the crystal may be unstable against one.", "The values with spin–orbit coupling rest on a further run, with no atom moved. All the others leave it out.", "The hull is built from a list of measured and predicted phases of these elements, in the same method. Most of those were relaxed by a learned potential and then loosely by DFT, which in a few left the potential's cell as it was.", "In our tests the cohesive energies of 22 transition metals missed by 0.4 eV per atom on average, and a compound carries its elements' errors in proportion.", "A label such as O1 counts that element's sites, in the structure's order.", "Our list of phases has no other structure of this formula, so none was compared.", "In a wide-gap oxide of Ti, V, Nb, Ta, Mo or W, the gap in r²SCAN is typically 0 to 15% below the measured edge of absorption, by our tests."], "structure": {"cell": {"a": 11.383, "b": 10.313, "c": 6.174, "beta": 107.46}, "sites": [["Rb", "4e", 0, 0.0974, 0.25], ["Ti", "8f", 0.2402, 0.4021, 0.2182], ["Sb", "4e", 0, 0.6843, 0.25], ["O", "8f", 0.1108, 0.182, 0.6911], ["O", "8f", 0.1142, 0.2989, 0.1037], ["O", "8f", 0.2397, 0.4889, 0.4834]], "relaxed_in": "r²SCAN", "before_relaxation": {"source": "a calculated one from the Alexandria database", "space_group": "C2/c", "cell": {"a": 11.515, "b": 10.611, "c": 6.284, "beta": 108.04}, "sites": [["Rb", "4e", 0, 0.1039, 0.25], ["Ti", "8f", 0.2396, 0.4053, 0.2118], ["Sb", "4e", 0, 0.6911, 0.25], ["O", "8f", 0.1109, 0.176, 0.6944], ["O", "8f", 0.1152, 0.301, 0.1046], ["O", "8f", 0.2366, 0.4917, 0.4723]]}}, "values": {"formation_energy_eV_per_atom": -2.606, "energy_above_hull_meV_per_atom": 83, "cohesive_energy_eV_per_atom": 5.58, "band_gap_eV": 3.31, "gap_is_direct": false, "least_direct_gap_eV": 3.35, "density_g_per_cm3": 3.83, "volume_Å3_per_atom": 17.29, "magnetic_order": "none", "formation_energy_with_spin_orbit_eV_per_atom": -2.602, "band_gap_with_spin_orbit_eV": 3.31, "least_direct_gap_with_spin_orbit_eV": 3.34, "dimensions_of_bonding": 3, "is_polar": false, "nearest_neighbours_Å": {"Ti–O": 1.75, "Sb–O": 1.98, "Rb–O": 2.74}, "neighbours": {"Rb": "8 O at 2.74 to 3.21 Å [2 more O at 3.83 Å]", "Ti": "4 O at 1.75 to 1.87 Å [TiO₄ tetrahedron, angles 102 to 115°]", "Sb": "4 O (2 at 1.98 and 2 at 2.19 Å) [SbO₄, all to one side, with angles of 85, 89, 91 and 171°]", "O1": "1 Ti at 1.84 Å, 1 Sb at 1.98 Å (Ti–O–Sb 149°) and 2 Rb at 2.78 and 3.21 Å", "O2": "1 Ti at 1.75 Å, 1 Sb at 2.19 Å (Ti–O–Sb 122°) and 1 Rb at 2.74 Å", "O3": "2 Ti at 1.83 and 1.87 Å (171° apart) and 1 Rb at 3.06 Å"}, "shortest_distances_of_other_pairs_Å": {"Ti–Sb": 3.45, "Rb–Ti": 3.53, "Rb–Rb": 3.68, "Ti–Ti": 3.69, "Rb–Sb": 3.82}, "lowest_mixture_of_other_formulas": [{"formula": "Rb2Ti6O13", "space_group": "C2/m", "share_of_atoms": 0.7, "formation_energy_eV_per_atom": -3.185, "structure_is_from": "the Materials Project"}, {"formula": "RbSb3O5", "space_group": "P2_1/c", "share_of_atoms": 0.3, "formation_energy_eV_per_atom": -1.532, "structure_is_by_analogy": true}], "energy_above_that_mixture_meV_per_atom": 83}, "notes_on_the_results": {"notes": ["Through its 4 O, Ti shares corners with 2 Ti (Ti–O–Ti 171°) and 2 Sb. Through its 4 O, Sb shares corners with 4 Ti. That count leaves out Rb.", "The formation energy is relative to bcc Rb, ω-Ti (lower in r²SCAN than its usual form), rhombohedral Sb and O₂ molecules.", "No moments survive from a start with parallel spins.", "The band gap is indirect, from a point near k = (0.63, 0, 0.37) to Γ. The least direct gap lies at the zone-boundary point k = (1, 0, 0). Here k is in the reciprocal axes of the conventional cell."]}, "run_times": {"relaxation_and_ground_state": ["The learned potential PET-MAD, first guess at the structure, which DFT may not use (20 atoms): 12 s on 4 vCPUs (AMD EPYC).", "r²SCAN single point, 2 runs (20 atoms): 4 s (18 k-points) and 9 s (30 k-points, spin-polarised) on 4 vCPUs (AMD EPYC).", "r²SCAN single point (20 atoms, 120 k-points): 7 s on 16 vCPUs (AMD EPYC).", "r²SCAN relaxation (20 atoms, 30 k-points, 6 steps): 6 s on 16 vCPUs (AMD EPYC).", "r²SCAN single point with band energies (20 atoms, 30 k-points, bands at 80 k-points): 7 s on 16 vCPUs (AMD EPYC).", "r²SCAN single point with band energies (20 atoms, 30 k-points, bands at 21 k-points): 9 s on 4 vCPUs (AMD EPYC).", "r²SCAN+SOC single point with band energies (20 atoms, 18 k-points, bands at 10 k-points): 18 s on 16 vCPUs (Intel Xeon).", "Together these used 12 vCPU-minutes."]}}